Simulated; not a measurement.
{"formula": "Y3P2Se", "space_group": "I4/mmm", "property": "Bader charges", "method": {"name": "r²SCAN, with Bader's analysis of the density", "program": "our DFT code", "known_error": "In our tests on over 100 crystals, our DFT code's and VASP's mean charges of an element differed by 0.01 e in the median, and by about 0.3 e at most, in perchlorates, where our DFT code's match a calculation with all the electrons."}, "notes": ["A Bader charge is not an oxidation state: in a salt it's usually smaller, and in an alloy it also counts how the atoms share the space.", "Our own script averages the atoms' charges, and gives any maximum of the density on a bond between two like atoms of a non-metal or metalloid to those atoms.", "Electrons between the atoms, as in an electride, count as an atom's unless the density has a maximum there."], "values": {"mean_charges_e": {"Y": 1.82, "P": -1.96, "Se": -1.53}, "mean_basin_volumes_Å3": {"Y": 15.3, "P": 31.3, "Se": 30.6}}, "structure": {"cell": {"a": 4.033, "c": 17.097}, "sites": [["Y", "2a", 0, 0, 0], ["Y", "4e", 0, 0, 0.3281], ["P", "4e", 0, 0, 0.1643], ["Se", "2b", 0, 0, 0.5]], "relaxed_in": "r²SCAN", "starting_structure": "a calculated one from the Alexandria database"}, "ground_state": {"method": "r²SCAN", "program": "our DFT code", "energy_above_hull_meV_per_atom": 23, "magnetic_order": "none"}, "notes_on_the_results": {"notes": ["The remaining notes are on the crystal's structure and ground state.", "The crystal lies 23 meV per atom above another structure of this formula, one from OQMD in space group P-3m1."]}, "run_times": {"this_property": ["Our DFT code, r²SCAN single point with Bader charges (6 atoms, 576 k-points): 21 s on 4 vCPUs (Intel Xeon)."]}}